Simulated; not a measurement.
{"formula": "Mg3Cd", "space_group": "P6_3/mmc", "property": "sound speeds, the Debye temperature, and rough estimates of the thermal conductivity", "method": {"name": "Christoffel's equation for sound, starting from the crystal as relaxed in vdW-DF2", "program": "VASP 6.6.1", "run_in": "vdW-DF2", "by_quantity": ["Debye temperature, longitudinal speed of sound, transverse speed of sound: vdW-DF2, from the elastic constants"], "in_general": "The elastic constants, from strained cells in the ground state's own method, give the speeds and the Debye temperature. Cahill's model gives the conductivity of a glass, and Slack's formula a rough one for the crystal, with no scattering calculated and the anharmonicity guessed from Poisson's ratio. In our test on 51 measured crystals, with r²SCAN's elastic constants, Slack's was typically off by a factor of 2.6, either way. The ground state's own program gives the stresses. Our own scripts fit the elastic constants to them, and apply the published formulas."}, "structure": {"cell": {"a": 6.395, "c": 5.183}, "sites": [["Mg", "6h", 0.8338, 0.6676, 0.25], ["Cd", "2c", "1/3", "2/3", 0.25]], "relaxed_in": "vdW-DF2", "starting_structure": "a calculated one from the Materials Project"}, "values": {"longitudinal_sound_speed_of_a_polycrystal_in_km/s": 3.87, "shear_sound_speed_of_a_polycrystal_in_km/s": 1.99, "Debye_mean_of_the_sound_speeds_in_km/s": 2.23, "highest_sound_speed_in_any_direction_in_km/s": 3.9, "lowest_sound_speed_in_any_direction_in_km/s": 1.89, "acoustic_impedance_of_a_polycrystal_in_MRayl": 13.0, "Debye_temperature_from_the_elastic_constants_in_K": 234, "least_lattice_thermal_conductivity_at_300_K_by_Cahill's_model_in_W/(m_K)": 0.52, "lattice_thermal_conductivity_at_300_K_by_Slack's_formula_in_W/(m_K)": null}, "notes_on_the_results": {"notes": ["Sound, from the elastic constants by VASP's vdW-DF2: in a polycrystal 3.87 km/s lengthwise and 1.99 in shear, from a bulk modulus of 32.4 GPa, a shear modulus of 13.3 GPa and a density of 3.35 g/cm³. Its acoustic impedance is 13.0 MRayl.", "The three waves' speeds in km/s are 3.85, 2.05 and 1.89 along a; 3.90, 2.05 and 2.05 along c. Over all directions they range from 1.89 to 3.90.", "Debye temperature: 234 K, from a mean speed of 2.23 km/s, which is over the single crystal's directions and weights the slowest waves most.", "Cahill's model gives 0.52 W/(m K) at 300 K for the conductivity that its lattice would have as a glass, which is roughly the least that it could have.", "In vdW-DF2 it is a metal, whose electrons carry and scatter heat, so Slack's estimate is left out."]}, "run_times": {"this_calculation": ["The learned potential PET-OMat, finite-difference Hessian to precondition DFT's relaxation, 4 runs (8 atoms): 7 to 8 s each on 4 vCPUs (AMD EPYC), summing to 30 s.", "VASP, vdW-DF2 relaxation in a fixed cell for the elastic constants, 4 runs (8 atoms, 1,573 k-points): from 3.5 min (2 steps) to 17 min (3 steps) on 16 vCPUs, summing to 41 min.", "Together these used 11 vCPU-hours."]}}